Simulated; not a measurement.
{"formula": "CdSnAs2", "space_group": "I-42d", "property": "plasma frequency and Fermi velocity", "method": {"name": "r²SCAN+rVV10", "program": "The DFT code and BoltzTraP2 26.3.1", "known_error": "In our tests on 28 metals, its plasma frequencies missed the measured ones by 13% in the median and were mostly too high, most of all in the magnets Fe and FeSn, at 1.7 and 2.6 times the measured."}, "caution": "Some of these results are doubtful; see the notes after them.", "structure": {"cell": {"a": 6.115, "c": 11.967}, "sites": [["Cd", "4a", 0, 0, 0], ["Sn", "4b", 0, 0, 0.5], ["As", "8d", 0.2541, 0.25, 0.125]], "relaxed_in": "r²SCAN+rVV10", "starting_structure": "a calculated one from the Materials Project"}, "values": {"plasma_frequency_eV": null, "rms_fermi_velocity_1e5_m_per_s": null, "resistivity_times_mean_free_path_1e-16_ohm_m2": null}, "measured": ["The measured band gap is 0.26 eV, at an unstated temperature, from conductivity and the Hall effect, on a polycrystal, taken here to be of the form with space group I-42d (Matyáš and Höschl, Czechoslovak Journal of Physics, 1962).", "A measured gap includes the effects of vibrations and of spin–orbit coupling, which usually narrow it, and an optical one is lower again by the exciton's binding. Where the gap is indirect, a value that isn't said to be direct or indirect may be the lowest direct gap."], "ground_state": {"method": "r²SCAN+rVV10", "program": "dft", "energy_above_hull_meV_per_atom": 0, "magnetic_order": "none"}, "notes_on_the_results": {"notes": ["A gap has been measured in this crystal, though the bands that are used here have none. So it may really be no metal, and the results hold only for the calculated state.", "BoltzTraP2 interpolated the bands from 1590 irreducible k-points. The sums over the Fermi surface are at 300 K, without spin–orbit coupling. The plasma frequency is Drude's, unscreened. All electrons are taken to have one mean free path λ, which isn't calculated. Correlations that make electrons heavier are left out. The figures below failed a check, so they are only a guide, and aren't given as values.", "The plasma frequency is 0.13 eV in the ab plane and 0.15 along c, with a root mean square of 0.14. The root-mean-square velocity is 6.12 × 10⁵ m/s.", "The resistivity times λ is 23000 × 10⁻¹⁶ Ω m² in the ab plane and 19000 along c, with a harmonic mean of 22000. A product of over 999 isn't given as a value, since it is only rough, and the k-mesh's noise can make it far too low.", "With under 0.02 states per eV and atom at the Fermi level the sums are unsure, since the k-meshes may miss or misjudge such small pockets of carriers. The valence and conduction bands overlap by next to nothing, if at all, so the number of carriers depends strongly on the temperature.", "A plasma frequency under 0.2 eV may be mostly the k-mesh's noise.", "These figures fail our check of the slopes at some points, where the interpolated ones are about 7% too shallow.", "The remaining notes are on the crystal's structure and ground state.", "The ground state's bands, in r²SCAN+rVV10, touch or overlap only slightly, and that functional can close a real gap."]}, "run_times": {"this_property": ["r²SCAN+rVV10 single point with band energies (8 atoms, 200 k-points, bands at 46 k-points): 32 s on 4 vCPUs (AMD EPYC).", "r²SCAN+rVV10 single point with band energies, 8 runs (8 atoms, 200 k-points): from 12 s (bands at 100 k-points) to 2.3 min (bands at 1,590 k-points) on 16 vCPUs, summing to 6.2 min.", "BoltzTraP2, band interpolation and Boltzmann transport, 5 runs (8 atoms, 4 bands): from 3 s (100 irreducible k-points) to 14 s (1,590 irreducible k-points) on 4 vCPUs (AMD EPYC), summing to 29 s.", "Together these used 1.7 vCPU-hours."]}}